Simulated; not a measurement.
{"formula": "Ca2AlWO6", "space_group": "P2_1/c", "property": "effective masses", "method": {"name": "r²SCAN+U without spin–orbit coupling or phonons, as the bare bands' conductivity masses, averaged over each edge's carriers at 300 K", "program": "The DFT code and BoltzTraP2 26.3.1"}, "notes": ["A carrier's mass is the harmonic mean over directions.", "The distance to the next band is the least at one k-point, among the states within 0.1 eV of the edge.", "A density-of-states mass is that of one band with both spins which would hold as many carriers.", "Spin–orbit coupling on its heavy atoms can change the masses markedly.", "The moments are held in their order, which a real crystal may have lost at 300 K. Another order, even of nearly the same energy, can halve or double a heavy mass.", "Values are capped at 50 mₑ. A heavier mass is only rough, and the interpolation's noise can make it far too light.", "These masses can depend strongly on the U, and with the same U two codes differed by a quarter in one of our tests. Real carriers in such a crystal may hop as small polarons, which are left out.", "Coordinates of k are in the reciprocal axes of the conventional cell.", "The remaining notes are on the crystal's structure and ground state.", "The gap in r²SCAN+U may be too narrow, but a U on Mo or W can also open a gap in a crystal that is really a metal.", "The magnetic orders were compared without spin–orbit coupling, which is strong on W, and can change which is lowest.", "r²SCAN+U can choose the wrong magnetic order, or give one to a crystal that really has none.", "A U can give moments to a compound with one d electron that really has none, as it does the metal SrVO₃, and VO₂, whose ions really pair."], "caution": "Some of these results are doubtful; see the notes after them.", "values": {"electron_mass_mₑ": 2.1, "electron_masses_by_direction_mₑ": {"along b": 1.2, "along a": 1.8, "normal to the ab plane": "over 50"}, "electron_density_of_states_mass_mₑ": 3.0, "effective_density_of_conduction_states_at_300_K_per_cm3": 1.3e+20, "conduction_bottom_at": "Γ", "distance_to_the_next_conduction_band_of_its_spin_eV": 0.0, "distance_to_the_conduction_bottom_of_the_other_spin_eV": 0.45, "hole_mass_mₑ": 5.5, "hole_masses_by_direction_mₑ": {"at 2° from the normal to the ab plane": 3.3, "along b": 6.4, "at 2° from a": 12}, "hole_density_of_states_mass_mₑ": 5.6, "effective_density_of_valence_states_at_300_K_per_cm3": 3.4e+20, "valence_top_at": "near k = (0.17, 0.03, 0.29)", "distance_to_the_next_valence_band_of_its_spin_eV": 0.0, "distance_to_the_valence_top_of_the_other_spin_eV": 2.36}, "structure": {"cell": {"a": 5.32, "b": 5.406, "c": 9.332, "beta": 125.11}, "sites": [["Ca", "4e", 0.2464, 0.0393, 0.7516], ["Al", "2a", 0, 0, 0], ["W", "2d", 0.5, 0, 0.5], ["O", "4e", 0.1784, 0.2089, 0.4655], ["O", "4e", 0.2433, 0.7024, 0.4607], ["O", "4e", 0.3151, 0.0175, 0.243]], "relaxed_in": "r²SCAN+U (U = 3 eV on W)", "starting_structure": "a calculated one from the Alexandria database"}, "ground_state": {"method": "r²SCAN+U", "program": "dft", "energy_above_hull_meV_per_atom": 26, "magnetic_order": "ferromagnetic"}, "notes_on_the_results": {"notes": ["Electrons, whose edge lies at Γ: 1.20 mₑ along b, 1.79 along a and 65 normal to the ab plane, with a harmonic mean of 2.14. Their density-of-states mass, that of one band with both spins which would hold as many carriers as all their valleys do, is 3.02 mₑ. At the edge's own wavevector, the next band of its spin lies 0.01 eV higher. Among the states within 0.1 eV of the edge, that vertical distance falls to zero. The other spin's edge lies about 0.45 eV higher.", "The remaining notes are on the crystal's structure and ground state.", "The lowest calculated mixture of competing phases rests on the fitted energy of W, with which that metal's compounds are usually off by 0.1 eV for each of its atoms, and seldom by over 0.3. Alloys and other metal-rich compounds of W are left out in r²SCAN+U, and one of them might lower the mixture."], "on_the_method": {"known_error": "We have no test on magnets or on bands as narrow as its holes', whose masses depend strongly on the functional and the U, and whose real carriers often hop as small polarons."}}, "run_times": {"this_property": ["r²SCAN+U single point with band energies, 7 runs (20 atoms, 192 k-points, spin-polarised): from 17 s (bands at 13 k-points) to 56 s (bands at 293 k-points) on 16 vCPUs (AMD EPYC), summing to 4.4 min.", "BoltzTraP2, band interpolation and Boltzmann transport (20 atoms, 8 bands, 599 irreducible k-points): 26 s on 4 vCPUs (AMD EPYC).", "Together these used 72 vCPU-minutes."]}}